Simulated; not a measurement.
{"formula": "IrSbTe", "space_group": "P2_13", "property": "band gap's change with temperature", "method": {"name": "the non-adiabatic theory of Allen, Heine and Cardona, with r²SCAN's electrons and harmonic phonons from displaced atoms in a supercell, and a learned potential's thermal expansion", "program": "VASP 6.6.1, with our DFT code for the Born charges, the electronic permittivity and the expansion's effect on the gap; UPET 0.3.1 for the learned potentials; phonopy 4.13.0 to test the phonons; and our own scripts for the force constants, the longest polar waves, Fröhlich's estimate and the expansion", "known_error": "In our tests on tetrahedral group IV, III–V and II–VI semiconductors, 12 slopes near 300 K were typically 12% off measurement, mostly too gentle, and 15 zero-point shifts 40% off (most against the values in Miglio et al., arXiv:2011.12765), mostly too large in size, but other crystals may err far more: in LiH the method missed nearly all of the gap's measured fall from 0 to 300 K."}, "notes": ["Each shift, and each change of the cell, is from the static crystal, whose atoms are at rest. A band edge's shift is positive upward in energy. The edges' wave vectors are the ground state's, and a real or warm crystal may order its valleys otherwise. Excitons, spin–orbit coupling and the phonons' anharmonicity are left out.", "The thermal expansion is by the quasi-harmonic approximation to first order, in the learned potential PET-OMAD, on a structure that the potential relaxed and DFT didn't. Its strains are put on the cell that is given, and DFT gives their effect on the gap.", "Such potentials' expansions are typically 10 to 20% off measurement, and sometimes far more.", "The phonons were calculated in one supercell, of 48 atoms and with one wave vector for its electrons, and interpolated to a mesh of 12×12×12, with a correction for longer polar waves.", "Fröhlich's binding, αħω, is what the field of the polar phonons alone would give a carrier at its band edge, and is only for comparison. Its mass is the square of the mean of √m over directions and over the edge's bands, a polar phonon's energy from the edge.", "A band edge's k is in the reciprocal vectors of the cell that is given.", "The gap at 300 K is the ground state's gap without spin–orbit coupling plus the shift, so it has that gap's error."], "caution": "Some of these results are doubtful; see the notes after them.", "structure": {"cell": {"a": 6.448}, "sites": [["Ir", "4a", 0.0021, 0.0021, 0.0021], ["Sb", "4a", 0.6268, 0.6268, 0.6268], ["Te", "4a", 0.3749, 0.3749, 0.3749]], "relaxed_in": "r²SCAN", "starting_structure": "a calculated one from the Materials Project"}, "values": {"slope_at_300_K_meV_per_K": -0.27, "zero_point_shift_meV": -38, "shift_at_300_K_meV": -96, "change_from_0_to_300_K_meV": -58, "band_gap_at_300_K_in_r²SCAN_eV": 0.82, "by_vibrations_at_a_fixed_lattice": {"slope_at_300_K_meV_per_K": -0.32, "zero_point_shift_meV": -44, "shift_at_300_K_meV": -111}, "by_thermal_expansion": {"slope_at_300_K_meV_per_K": 0.04, "zero_point_shift_meV": 6, "shift_at_300_K_meV": 15}, "valence_edge_at_a_fixed_lattice": {"at": "a point near k = (0.37, 0, 0.34)", "slope_at_300_K_meV_per_K": 0.18, "zero_point_shift_meV": 24, "shift_at_300_K_meV": 62}, "conduction_edge_at_a_fixed_lattice": {"at": "Γ", "slope_at_300_K_meV_per_K": -0.14, "zero_point_shift_meV": -20, "shift_at_300_K_meV": -49}, "frohlich_coupling": {"hole": 0.18, "electron": 0.32}, "frohlich_binding_meV": {"hole": 4, "electron": 8}, "frohlich_mass_m_e": {"hole": 0.31, "electron": 1.0}, "mean_electronic_permittivity": 17.8, "mean_static_permittivity": 23.3, "mean_polar_phonon_meV": 24, "mean_phonon_meV": 19, "rms_displacement_along_one_axis_pm": {"Sb": {"0 K": 3.1, "300 K": 6.0}, "Te": {"0 K": 3.1, "300 K": 5.9}, "Ir": {"0 K": 2.7, "300 K": 5.4}}, "volume_change_in_a_learned_potential_percent": {"0 K": 0.27, "300 K": 0.73}}, "ground_state": {"method": "r²SCAN", "program": "our DFT code", "energy_above_hull_meV_per_atom": 0, "band_gap_eV": 0.92, "band_gap_with_spin_orbit_eV": 0.89, "magnetic_order": "none"}, "notes_on_the_results": {"notes": ["A second learned potential, PET-MAD, gives its own expansion, likewise of a structure that it relaxed, which moves the gap by +6 meV at 0 K and +17 meV at 300 K, with a slope of +0.050 meV/K.", "Halving that mesh moves the shifts at 0 and 300 K by 6 and 1 meV, and the slope by 0.03 meV/K.", "The valence edge's shift was taken 0.04 Å⁻¹ from it, at the nearest point that the sums' meshes hold, which makes it less sure.", "With Sb, Te and Ir, spin–orbit coupling can change an edge and its shift.", "In VASP's runs for the vibrations, the gap between the wave vectors of the ground state's edges is 0.92 eV before any shift.", "The remaining notes are on the crystal's structure and ground state.", "Without spin–orbit coupling, a narrow gap in r²SCAN of a compound of Sb, Te, Hg or Tl can be too wide as well as too narrow."]}, "run_times": {"this_property": ["Our DFT code, r²SCAN single point, 8 runs (12 atoms): from 13 s to 15 s (both of those: 128 k-points) on 4 vCPUs (AMD EPYC), summing to 1.9 min.", "Our DFT code, r²SCAN DFPT permittivity and Born charges with their ground state (12 atoms, 5×5×5 k-mesh, further k-points of its own for the field's response): 26 s on 16 vCPUs (AMD EPYC).", "The learned potential PET-OMAD, relaxation, and quasi-harmonic phonons in supercells (12-atom unit cell): 1.7 min on 4 vCPUs (AMD EPYC).", "Our DFT code, r²SCAN single point with band energies, 7 runs (12 atoms, 32 k-points, bands at 33 k-points): 16 to 20 s each on 4 vCPUs (AMD EPYC), summing to 2.1 min.", "The learned potential PET-MAD, relaxation, and quasi-harmonic phonons in supercells (12-atom unit cell): 1.7 min on 4 vCPUs (AMD EPYC).", "Our DFT code, r²SCAN single point with band energies, 2 runs (12 atoms, 32 k-points): 5 s (bands at 1 k-point) and 7 s (bands at 2 k-points) on 4 vCPUs (Intel Xeon)."]}}